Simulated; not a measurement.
{"formula": "CeAgF5", "space_group": "C2/c", "property": "refractive index and optical absorption", "method": {"name": "r²SCAN by independent particles, moved to HSE06's gap, without excitons, local fields, phonons or spin–orbit coupling", "program": "dft", "known_error": "In our tests on 54 crystals with direct gaps over 1.2 eV, it missed the refractive index measured below the gap by 3% on average, while Abbe numbers were about a quarter too high, and absorption near the edge was often only half the measured."}, "notes": ["The onsets share the error of HSE06's gap. In our three tests on gaps that end in an empty f level, HSE06 without spin–orbit coupling lay 0 to 1.1 eV above the measured optical gap.", "Coordinates of k are in the reciprocal axes of the conventional cell.", "The remaining notes are on the crystal's structure and ground state.", "r²SCAN puts Cu's and Ag's filled d levels too high, so such a compound's gap is typically 1 to 2 eV too narrow, and can close."], "caution": "Some of these results are doubtful; see the notes after them.", "values": {"refractive_index_at_long_wavelengths": 1.7, "electronic_permittivity": 2.9, "refractive_index_at_589_nm": 1.85, "refractive_index_at_589_nm_by_polarisation": {"along c": 1.59, "along b": 1.81, "perpendicular to the bc plane": 2.12}, "birefringence_at_long_wavelengths": 0.333, "birefringence_at_589_nm": 0.535, "abbe_number": null, "onset_of_direct_absorption_at_1_per_μm_eV": 2.61, "onset_above_band_gap_eV": 0.17, "onset_of_direct_absorption_at_10_per_μm_eV": 2.7, "direct_absorption_at_589_nm_per_μm": 0, "efficiency_of_an_ideal_solar_cell_0.5_μm_thick_by_direct_absorption_percent": 10.0}, "structure": {"cell": {"a": 9.705, "b": 6.948, "c": 8.854, "beta": 116.82}, "sites": [["Ag", "4e", 0, 0.4704, 0.25], ["Ce", "4a", 0, 0, 0], ["F", "4e", 0, 0.0835, 0.25], ["F", "8f", 0.0412, 0.2938, 0.9674], ["F", "8f", 0.241, 0.0589, 0.632]], "relaxed_in": "r²SCAN", "starting_structure": "a calculated one from the Alexandria database"}, "ground_state": {"method": "r²SCAN", "program": "dft", "energy_above_hull_meV_per_atom": 99, "magnetic_order": "none"}, "notes_on_the_results": {"notes": ["Every transition is moved up by 1.53 eV, which makes the least direct gap 2.44 eV, as in HSE06. That is also its band gap.", "The transition across r²SCAN's least direct gap, at the zone-boundary point k = (1, 0, 0), is forbidden or nearly so: its Kane energy 2|p|²/m is under 0.01 eV. No transition at that point up to 3.0 eV higher has a mean Kane energy of 1 eV.", "The polarisations' onsets lie close together: their spread, from where one reaches 1 per μm to where all do, is 0.03 eV.", "Up to 9 eV, the mean ε₂, smoothed by 0.1 eV, has 5 peaks, of which the lowest in energy and the most prominent are 1.6 at 2.8 eV, 6.1 at 3.3 eV, 1.3 at 6.3 eV and 1.4 at 8.5 eV.", "The mean index rises by 0.2762 from 656 to 486 nm, for an Abbe number of 3.1, which doesn't count, since the crystal absorbs at or near those wavelengths.", "Sunlight (AM1.5G) offers 7.0 mA/cm² above the band gap of 2.44 eV, of which a film 500 nm thick on a mirror, with no reflection at its front, absorbs 5.1. With only the radiative loss of a perfect absorber with that gap, a film's efficiency would be 10.0%. That is as uncertain as the absorption near the edge.", "The shift exceeds the gap that it corrects, so the strength of the absorption near the edge is uncertain. r²SCAN misplaces the f levels of Ce, so the transitions from or to them are unreliable.", "Spin–orbit coupling, which is left out, narrows the least direct gap by 0.17 eV, and may move the onsets by as much."]}, "run_times": {"this_property": ["HSE06 single point with band energies (14 atoms, 63 k-points, bands at 7 k-points): 3.2 min on 16 vCPUs (Intel Xeon).", "r²SCAN single point with independent-particle optics (14 atoms, 147 k-points, 143 bands, k·p interpolation between the k-points): 95 s on 4 vCPUs (Intel Xeon).", "r²SCAN single point with independent-particle optics (14 atoms, 147 k-points, 1 k-point for the optics, 44 empty bands): 60 s on 4 vCPUs (Intel Xeon).", "Together these used 61 vCPU-minutes."]}}